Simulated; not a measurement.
{"fragment": "CH3", "formula": "CH3", "covered_by": "CO*, 6 in the cell, or 6.2 a nm²", "face": "CsCl-type RuSi(110)", "about": "Part of a network of reactions for the thermal atomic layer deposition of RuSi on itself. The slab was cut from the crystal at rev-vdW-DF2's lattice (a = 2.931 Å), and is 6.3 Å thick, with its lowest 50% of atoms held and Ru and Si outermost. In rev-vdW-DF2 it had the lowest surface energy of 8 endings of 5 low-index faces that aren't polar, each in its smallest cell, at chemical potentials midway between those of the film's equilibria with its two neighbouring solids. In rev-vdW-DF2's tests of this slab with Cl, CO and an adatom, a finer k-mesh than the energies' moved an energy of adsorption by up to 0.03 eV (1.5%), a wider cell (where the site was the same) by 0.02 eV (1.1%), and more held layers by 0.04 eV (2.2%), where the percentages are of those energies' mean size. The film is taken to be this form of the crystal, though it may grow in another, or be amorphous.", "method": "Plane-wave PAW DFT in our DFT code. rev-vdW-DF2 made the structures and vibrations, from starts that learned potentials proposed, and r²SCAN+rVV10, optB88-vdW and RPBE are single points on those structures. optB88-vdW is close kin to rev-vdW-DF2, so their agreement shows little. RPBE has no dispersion, so it binds large fragments too weakly, to the slab and to each other. A star marks what is adsorbed. Energies are electronic, with no zero-point energy unless they say so. PET-MAD ran with D3 dispersion. The slab is Ru32Si32, with its lowest 32 atoms held, in a cell of 0.97 nm² by 22.5 Å, with a dipole correction. Its k-mesh is 2×2 shifted for structures and 3×3 for energies, which are extrapolated from a Gaussian smearing of 0.2 eV. Each energy had a search for lower electronic states. rev-vdW-DF2's also tested for a magnet, and the other methods have spin only where it found one. In a bond or a structure the slab's atoms are marked (s) and the layer's (l), and z is from the slab's highest atom under the layer alone. Atoms count as bonded within 1.22 times the sum of their covalent radii plus 0.1 Å, and hollows of different stacking aren't told apart. Wavenumbers are with the slab held still, so by the reduced mass the stretch of a bond to one of its atoms is too low, by up to about half where that atom is much the lighter. The layer is held still too, so the stretch of a heavy atom's bond to one of its light atoms can be several times too low. The layer's copies are spectators, and whatever the equation names is added to them. Every structure has that same count, which stay whole on the slab but are arranged anew, and its energy is taken against the layer alone, as its own search arranged it, which needn't be the lowest way. What is added can squeeze the spectators into the rest of a small cell, which can cost more than on a wide face at this coverage. Only a metal atom that is added, bare or in a complex, may bond to spectators, and not if one of its ligands is their like. Any other bond to one counts as another species, and so as another step. Whether such a layer would form, or last at a process's temperature, isn't tested here.", "the_layer_alone_in_rev-vdW-DF2": {"copies_by_their_bonds": {"C to 1 Ru": 6}}, "known_errors": ["Against 9 binding energies of H, O and small molecules on Ru, Rh and Ir, derived from measurements, the mean absolute error was 0.33 eV (29% of the mean size) in rev-vdW-DF2, 0.49 (43%) in r²SCAN+rVV10, 0.33 (29%) in optB88-vdW and 0.29 (25%) in RPBE. In rev-vdW-DF2, all of them were too strong. RPBE's error is mostly that of NH₃ and two alkanes, which it binds too weakly or not at all. In rev-vdW-DF2, 7 differences between them of over 0.2 eV (0.61 on average) were 25% off, and 100% had the right sign. So rev-vdW-DF2 missed our pass mark (0.2 eV and 25%, with differences under 50% off and 85% right in sign). Trends between faces are barely tested. No measured case had a halogen, a precursor or a large ligand, or was on Mo or a compound.", "That check is of clean faces. Among spectators only two values were checked, water's binding among O on Ru and CO's barrier to burning among O on Rh (with 0.44 of a layer, against the measured 0.5), and the mean absolute error was 0.18 eV (20% of the mean size) in rev-vdW-DF2, 0.33 (37%) in r²SCAN+rVV10, 0.18 (21%) in optB88-vdW and 0.27 (30%) in RPBE. These are too few for a pass.", "A lower arrangement may exist. A fragment that is no step's reactant has seldom had such a start.", "Of 161 random states and tops on covered faces, a search twice as long from another seed found one lower by over 0.1 eV for 29 (18%), by 1.12 eV at most, and only a higher one for 25. It found one for 1 of the 2 that had none.", "In 14 random cases with no spin in the narrower cells, VASP's r²SCAN+rVV10 gave the saddles' heights over their two ends within 0.008 eV of this program's on average (1.0% of their mean size), and 0.04 eV at worst."], "search": "The learned potential PET-MAD relaxed 72 starts, and then 32 changes to the lowest. Another learned potential relaxed the lowest again. DFT relaxed 5 of the proposed structures.", "reaction": "CH3(g) → CH3*", "its_energy_eV": {"covered": {"rev-vdW-DF2": -2.06, "r²SCAN+rVV10": -2.01, "optB88-vdW": -2.19, "RPBE": -1.4, "range": "0.79 eV, 41% of their mean size (0.18 eV without RPBE)", "signs": "agree"}, "clean": {"rev-vdW-DF2": -1.84, "r²SCAN+rVV10": -1.68, "optB88-vdW": -1.8, "RPBE": -1.34}}, "rise_from_the_clean_face_eV": {"rev-vdW-DF2": -0.22, "r²SCAN+rVV10": -0.33, "optB88-vdW": -0.39, "RPBE": -0.06, "range": "0.33 eV, 132% of their mean size (0.17 eV without RPBE)", "signs": "agree"}, "in_rev-vdW-DF2": {"bonded": "C to 1 Si", "bonded_on_the_clean_face": "C to 1 Ru", "bonds_to_the_slab_Å": {"C1–Si(s)": [1.9]}, "own_bonds_Å": {"C1–H2": 1.1, "C1–H3": 1.1, "C1–H4": 1.1}, "bader_charge_e": -0.62, "bader_charges_e": {"C1": -0.71, "H2": 0.03, "H3": 0.03, "H4": 0.03}, "work_function_eV": {"the_layer_alone": 5.67, "with_it": 5.58}, "to_the_nearest_spectators_Å": ["C1–C(l) 3.26", "C1–C(l) 3.28", "H3–O(l) 3.40"], "structure_Å": "C1 0.00 0.00 2.70; H2 -0.73 0.58 3.28; H3 -0.09 -1.06 2.98; H4 1.02 0.32 2.97; Si(s) -0.16 0.12 0.81; C(l) -3.12 0.37 1.81; C(l) -1.39 2.83 1.81; O(l) -0.97 -4.35 3.06"}, "notes_on_the_results": {"doubts": ["CH3*, with the layer, moves an atom of the slab by about 0.98 Å, so it doesn't simply lie on the face as that was cut."]}, "run_times": ["a search for a fragment's layers with the learned potential PET-MAD (92 atoms): 1,372 s on 16 vCPUs (AMD EPYC).", "anneals by molecular dynamics, and relaxations with a learned potential, and not DFT (76 atoms): 104 s on one shared H100.", "relaxations with a learned potential, and not DFT, 2 runs (76 to 80 atoms): 1 s each on one shared H100.", "rev-vdW-DF2 relaxation of a slab in our DFT code, 10 runs (76 to 80 atoms): 43 to 185 s each on 16 vCPUs (AMD EPYC, Intel Xeon).", "rev-vdW-DF2 single point on a slab in our DFT code, with a search for lower electronic states, 3 runs (76 to 80 atoms): 23 to 244 s each on 16 vCPUs (AMD EPYC).", "a search for a fragment's poses with the learned potential PET-MAD (68 atoms): 98 s on 16 vCPUs (AMD EPYC).", "a search for a fragment's poses among spectators with the learned potential PET-MAD (80 atoms): 273 s on 16 vCPUs (AMD EPYC).", "r²SCAN+rVV10 single point on a slab in our DFT code, with a search for lower electronic states, 2 runs (76 to 80 atoms): 113 to 150 s each on 16 vCPUs (AMD EPYC, Intel Xeon).", "optB88-vdW single point on a slab in our DFT code, with a search for lower electronic states, 2 runs (76 to 80 atoms): 42 to 139 s each on 16 vCPUs (AMD EPYC, Intel Xeon).", "RPBE single point on a slab in our DFT code, with a search for lower electronic states, 2 runs (76 to 80 atoms): 30 to 60 s each on 16 vCPUs (AMD EPYC, Intel Xeon).", "rev-vdW-DF2 force constants of an adsorbate by finite differences in our DFT code (80 atoms): 508 s on 16 vCPUs (Intel Xeon)."]}